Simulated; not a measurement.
{"formula": "Sc3Mg2Ir", "space_group": "Cmmm", "property": "optical response and colour of a metal", "method": {"name": "r²SCAN", "program": "dft", "known_error": "In our tests on 21 metals, its reflectance near 633 nm missed the measured one by 4 percentage points in the median, but by 19 to 28 in copper, TiN and AuAl₂, and in an earlier test by 38 in VN."}, "notes": ["The spectrum is that of independent particles, without local fields or spin–orbit coupling. The free electrons' damping isn't calculated, but taken as 0.1 eV. The transitions between bands are smeared by 0.1 eV, and their lifetimes, which would smooth peaks and dips, are left out.", "A reflectance is a flat surface's at normal incidence, and the colour is that of its mirror reflection in daylight. They and ε are means over polarisations. The film is free-standing and has that mean ε, and the sunlight is AM1.5G. The sphere is far smaller than the wavelength, and a value for a range is a mean over photon energy.", "The lowest plasmon is taken as the first energy at which ε₁ rises through zero with an ε₂ under 2, or under 5 if that zero is sharp. The strongest peak of energy loss can lie far higher. Over 8 eV ε₁ often grazes zero, so the plasmon can be many eV wide, and another zero could have counted. Its energy hasn't been tested against measurement."], "values": {"unscreened_plasma_energy_of_free_electrons_eV": 2.45, "least_unscreened_plasma_energy_over_polarisations_eV": 2.1, "polarisation_of_plasmon_and_onset": "along a", "lowest_plasmon_eV": 12.77, "interband_onset_eV": null, "reflectance_percent": {"450 nm": 45, "550 nm": 55, "633 nm": 58, "650 nm": 58}, "permittivity_at_633_nm": {"ε1": -4.3, "ε2": 20}, "interband_ε2": {"0.5 eV": 66, "0.75 eV": 39, "1 eV": 28, "1.25 eV": 28, "1.5 eV": 27, "2 eV": 19, "3 eV": 9.0, "5 eV": 7.6}, "plasmonic_quality_−ε1/ε2_at_633_nm": 0.22, "colour_CIELAB": {"L*": 79, "a*": -1, "b*": 9, "C*": 9}, "sunlight_absorbed_by_an_opaque_piece_percent": 44, "daylight_through_a_10_nm_film_percent": 29, "width_of_hyperbolic_range_eV": 0.0, "absorption_of_a_small_sphere_in_water_um2_per_um3": {"400 to 700 nm": 21, "700 to 1350 nm": 5.2}, "mean_interband_ε2_from_800_to_2500_nm": 35}, "structure": {"cell": {"a": 4.731, "b": 14.149, "c": 7.384}, "sites": [["Sc", "4k", 0, 0, 0.2767], ["Sc", "8n", 0, 0.3244, 0.2875], ["Mg", "2b", 0.5, 0, 0], ["Mg", "2c", 0.5, 0, 0.5], ["Mg", "4i", 0, 0.1656, 0], ["Ir", "4j", 0, 0.1585, 0.5]], "relaxed_in": "r²SCAN", "starting_structure": "a calculated one from the Alexandria database"}, "ground_state": {"method": "r²SCAN", "program": "dft", "energy_above_hull_meV_per_atom": 29, "magnetic_order": "none"}, "notes_on_the_results": {"notes": ["The free electrons' plasma energy is 2.45 eV (2.7 along a, 2.1 along b and 2.5 along c). The plasmon is given for light polarised along a, where the crystal conducts best. That polarisation's ε₁ first rises through zero at 0.42 eV, but with an ε₂ of 93 that is too damped to count as a plasmon. The lowest zero that is sharp, or has little loss, is the plasmon at 12.77 eV.", "For light polarised along a, the ε₂ of the transitions between bands is already over 1 at 0.3 eV, the lowest energy that is looked at, so no onset is given. A clear window, in which it stays under 1 just above the plasmon, is looked for only where the plasmon lies under 5 eV.", "At 633 nm, depending on the polarisation, it reflects 57% along a, 57% along b and 61% along c, a contrast of 4 points.", "The absorption of a small sphere of it in water has no strong, clear peak between 0.5 and 5 eV, but rises to 64 μm² per μm³ by 5 eV. The sphere's plasmon needs ε₁ near −3.5 and a small ε₂.", "From 0.60 eV to 1.05 eV, ε₁ is negative for one polarisation and positive for another, and that is the widest of several such stretches. But to count as hyperbolic it has to be larger in size than ε₂ in both, and no such range is 0.05 eV wide. Within that stretch it comes nearest at 0.97 eV, where ε is −5.4 + 25i along a, 2.1 + 32i along b and 6.3 + 32i along c."]}, "run_times": {"this_property": ["r²SCAN single point with independent-particle optics (12 atoms, 216 k-points, 108-point k-mesh for the optics, 182 bands, k·p interpolation between the k-points): 2.0 min on 4 vCPUs (AMD EPYC)."]}}